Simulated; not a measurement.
{"formula": "LiZr5P6", "space_group": "C2/m", "property": "orbital make-up of the electronic states", "method": {"name": "r²SCAN, with Löwdin's projections of the states", "program": "our DFT code", "known_error": "In our tests on 61 crystals, our DFT code and VASP agreed within 0.05 eV on a centre and 1 point on a share nine times in ten, but another choice of orbitals often changes a share by 10 to 60% of itself, and typically moves a centre by 0.1 eV, or by 0.3 for an early metal's d and 0.7 for a metal's p."}, "notes": ["Our DFT code projects the states on free atoms' orbitals, made orthogonal by Löwdin's method, and our own script averages over energy, so counts and shares are approximate.", "A shell's centre is the mean energy of the middle 80% of its filled states, over all its element's atoms, and its marks are the means around their 10% and 90% points. Its count includes its share of the bonds, so a formally empty shell has one too.", "Energies are from the Fermi level, and states are counted down to −17 eV. A shell may have gaps between its marks, so its centre is a mean and needn't be a level. Weight in a distant band can pull a mark far out, and the centre too.", "Densities of states are of both spins, and are converged to about 5%, except beside narrow peaks and in dips. Those at the Fermi level are averaged over about 0.1 eV, so beside a steep edge they take in its tail.", "The rest of the states lies in shells that aren't named, such as most elements' outer s, or in no orbital, as between the atoms. Most metals' empty p shells aren't projected on, so their neighbours' counts and shares take in part of that weight."], "values": {"filled_shells": {"Zr 4d": {"electrons_per_atom": 3.0, "centre_eV": null, "lower_mark_eV": null, "upper_mark_eV": -0.8}, "P 3p": {"electrons_per_atom": 3.9, "centre_eV": -3.53, "lower_mark_eV": -5.1, "upper_mark_eV": -1.7}}, "states_at_the_fermi_level_per_eV_per_atom": 0.33, "mean_states_per_eV_per_atom_in_ranges_from_the_fermi_level": {"−1.5 to 0 eV": 0.21, "−0.3 to 0 eV": 0.32, "0 to 0.3 eV": 0.34, "0 to 1.5 eV": 0.48}, "shares_at_the_fermi_level_percent": {"Zr 4d": 74, "P 3p": 20, "the rest": 6}, "states_at_the_fermi_level_per_eV_per_atom_of_its_element": {"Zr 4d": 0.59, "P 3p": 0.13}}, "structure": {"cell": {"a": 6.477, "b": 11.205, "c": 6.479, "beta": 109.54}, "sites": [["Li", "2a", 0, 0, 0], ["Zr", "2d", 0, 0.5, 0.5], ["Zr", "4g", 0, 0.3345, 0], ["Zr", "4h", 0, 0.164, 0.5], ["P", "4i", 0.2484, 0, 0.7532], ["P", "8j", 0.2487, 0.1657, 0.2494]], "relaxed_in": "r²SCAN", "starting_structure": "a calculated one from the Alexandria database"}, "ground_state": {"method": "r²SCAN", "program": "our DFT code", "energy_above_hull_meV_per_atom": 0, "magnetic_order": "none"}, "notes_on_the_results": {"notes": ["Part of Zr 4d lies far down, among the s bands, which pull its lower mark down to −8.5 eV, and can pull its centre too, which comes out at −3.49 eV, so neither is given as a value.", "Within 1.5 eV of the Fermi level the density of states, per eV and atom and averaged over about 0.1 eV, is highest (0.70) at +1.30 eV. Within 1.5 eV of the Fermi level it is lowest (0.14) at −1.05 eV."]}, "run_times": {"this_property": ["Our DFT code, r²SCAN single point with density of states (12 atoms, 294 k-points, 1,584-point k-mesh for the density of states): 45 s on 16 vCPUs (Intel Xeon)."]}}